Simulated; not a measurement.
{"formula": "MgGa2O4", "space_group": "P4_122", "property": "Pockels effect", "method": {"name": "r²SCAN perturbation theory for χ⁽²⁾, the Raman tensors, the Born charges and the vibrations at Γ, in a clamped cell at 0 K and at low optical frequency", "program": "The DFT code, with our own scripts for combining those by Veithen, Gonze and Ghosez's formula", "known_error": "In our tests on ten bulk crystals with gaps over 1.5 eV in r²SCAN, a main entry was typically 16% from the measured one and 0.6 to 1.3 times it, but three or four times off against films of AlN and GaN, and other entries were rougher."}, "notes": ["r is in Voigt's notation, with x, y and z along a, b and c. Symmetry gives the entries that aren't listed, and all change sign in the inverted crystal.", "Each largest value is over all polarisations of the light and directions of the field. The field's sense, which isn't given, is the one that makes r positive, and its parts' signs follow that.", "A field E changes the refractive index n by −n³rE/2.", "The remaining notes are on the crystal's structure and ground state.", "The gap in r²SCAN is typically 20 to 30% too narrow, by our tests."], "values": {"largest_r_pm_per_V": 0.02, "largest_n3r_pm_per_V": 0.14, "largest_n3r_over_the_permittivity_along_the_field_pm_per_V": 0.02, "of_the_largest_r": {"light_polarised": "at θ = 45° from z, at any φ", "field": "at θ = 90° from z and at the light's φ plus 90°", "electrons_part_pm_per_V": 0.0, "ions_part_pm_per_V": 0.02, "clamped_permittivity_along_the_field": 9.53, "vibrations_that_give_most": [{"frequency_cm-1": 442, "part_pm_per_V": -0.03, "kinetic_energy": "52% on O, 37% on Mg and 11% on Ga"}, {"frequency_cm-1": 215, "part_pm_per_V": 0.03, "kinetic_energy": "77% on Ga and 14% on O"}, {"frequency_cm-1": 588, "part_pm_per_V": -0.02, "kinetic_energy": "90% on O"}]}, "r_pm_per_V": {"r41": 0.02}, "electrons_parts_pm_per_V": {"r41": 0.0}, "ions_parts_pm_per_V": {"r41": 0.02}, "refractive_indices_for_light_polarised": {"across c": 1.887, "along c": 1.887}}, "measured": ["Measured on MgGa2O4 (spinel, Fd-3m): refractive index 1.869 (single crystal, at 800 nm, ellipsometry).", "Measured on MgGa2O4 (spinel, Fd-3m): refractive index 2 (single crystal, at 300 nm, ellipsometry).", "Measured on MgGa2O4 (spinel, Fd-3m): refractive index 1.88 (single crystal, at 600 nm, ellipsometry)."], "structure": {"cell": {"a": 5.849, "c": 8.264}, "sites": [["Mg", "4a", 0, 0.2448, 0], ["Ga", "4b", 0.5, 0.2427, 0], ["Ga", "4c", 0.2533, 0.2533, 0.375], ["O", "8d", 0.0106, 0.2579, 0.751], ["O", "8d", 0.258, 0.4865, 0.9899]], "relaxed_in": "r²SCAN", "starting_structure": "a calculated one from the Open Quantum Materials Database"}, "ground_state": {"method": "r²SCAN", "program": "dft", "energy_above_hull_meV_per_atom": 0, "magnetic_order": "none"}, "notes_on_the_results": {"notes": ["The electrons' response keeps r²SCAN's own gap, which is about 3.7 eV on its k-mesh, though a mesh can miss the band edges. The cell is clamped, as above its acoustic resonances, so the part that a piezoelectric strain adds is left out.", "The product n³r is largest for about the same light and field as r.", "The ratio of n³r to the clamped permittivity along the field is largest for about the same light and field as r."]}, "run_times": {"this_property": ["r²SCAN DFPT Raman tensors and χ⁽²⁾ with their ground state (28 atoms, 18 k-points, 48-point k-mesh for the density and further k-points of its own for the field's response): 2.5 min on 16 vCPUs (AMD EPYC).", "r²SCAN DFPT Γ-point phonons, permittivity and Born charges with their ground state (28 atoms, 36 k-points, further k-points of its own for the field's response): 76 s on 16 vCPUs (AMD EPYC).", "Together these used 60 vCPU-minutes."]}}